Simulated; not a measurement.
{"formula": "SnBrCl", "space_group": "Pnma", "property": "surface energy and band edges", "of": {"face": "(0 0 1)", "termination": "Br, with Sn at 1.61 Å beneath it as cut"}, "method": {"name": "r²SCAN+rVV10 on a slab, with HSE06 for the band edges that are marked so", "program": "dft", "known_error": "In our tests on ten faces, ionisation energies were on average 0.4 eV off in HSE06 and 0.8 in r²SCAN, and up to 1.1 and 1.7 too low (MgO), and seven faces' affinities 0.3 and 0.4 eV off on average, and up to 0.9 and 1.2; the surface energy is untested."}, "notes": ["Layers, chains or molecules can stay where the learned potential left them, with forces under the limit, so the outer atoms' moves are unsure.", "The cut isn't flat, but goes round some atoms.", "The cut breaks only long contacts, 5.8 Sn–Cl (3.27 Å) per nm², for the two new faces together.", "The slab is bare and stoichiometric. A learned potential (PET-OMat) chose its cut and starting positions, from which r²SCAN+rVV10 relaxed it, with its middle held. A reconstruction may have been missed.", "The values leave out spin–orbit coupling.", "The remaining notes are on the crystal's structure and ground state.", "The gap of a halide in r²SCAN+rVV10 is typically 25 to 35% too narrow, by our tests."], "structure": {"cell": {"a": 8.3, "b": 4.18, "c": 9.817}, "sites": [["Sn", "4c", 0.1406, 0.25, 0.162], ["Br", "4c", -0.0038, 0.25, 0.6736], ["Cl", "4c", 0.3489, 0.25, 0.445]], "relaxed_in": "r²SCAN+rVV10", "starting_structure": "a calculated one from the Materials Cloud three-dimensional crystals database, as copied in the data set Massive Atomic Diversity", "slab": {"atoms": 36, "thickness_A": 29.5, "surface_cell": {"a": 4.18, "b": 8.3, "gamma": 90.0}}}, "values": {"surface_energy_J_per_m2": 0.25, "ionisation_energy_eV": 6.76, "electron_affinity_eV": 3.84, "ionisation_energy_hse06_eV": 7.08, "electron_affinity_hse06_eV": 3.68, "gap_at_face_eV": 2.92, "tensile_surface_stress_averaged_over_directions_N_per_m": 0.1, "outer_atoms_move_out_from_slab_middle_A": {"Br": 0.1}}, "ground_state": {"method": "r²SCAN+rVV10", "program": "dft", "energy_above_hull_meV_per_atom": 0, "magnetic_order": "none"}, "run_times": {"this_property": ["The learned potential PET-OMat, first guess at the structure, which DFT may not use (12 atoms): 10 s on 4 vCPUs (AMD EPYC).", "The learned potential PET-OMat, screening and relaxations of candidate slabs, 3 runs (at most 128 atoms): from 53 s (1 face) to 6.9 min (14 faces) on 16 vCPUs (AMD EPYC), summing to 8.7 min.", "r²SCAN+rVV10 relaxation in a fixed cell, 6 runs (8 k-points, cell with vacuum): from 16 s (24 atoms, 5 steps) to 24 s (36 atoms, 5 steps) on 16 vCPUs (AMD EPYC), summing to 2.0 min.", "r²SCAN+rVV10 single point, 4 runs (cell with vacuum): from 13 s (24 atoms, 10 k-points) to 17 s (36 atoms, 15 k-points) on 16 vCPUs (AMD EPYC), summing to 59 s.", "r²SCAN+rVV10 single point, 8 runs: from 9 s (12 atoms, 45 k-points) to 46 s (24 atoms, 15 k-points, cell with vacuum) on 4 vCPUs (AMD EPYC), summing to 2.9 min.", "r²SCAN+rVV10 single point with band energies, 3 runs (36 atoms, cell with vacuum): from 29 s (10 k-points, bands at 21 k-points) to 43 s (15 k-points, bands at 26 k-points) on 16 vCPUs (AMD EPYC), summing to 1.8 min.", "r²SCAN+rVV10 single point with band energies, 2 runs (12 atoms, bands at 1 k-point): 8 s (45 k-points) and 9 s (32 k-points) on 4 vCPUs (AMD EPYC).", "HSE06 single point with band energies (12 atoms, 32 k-points, bands at 5 k-points): 24 s on 16 vCPUs (AMD EPYC).", "HSE06 single point, 3 runs (24 atoms, cell with vacuum): from 23 s (3 k-points) to 36 s (6 k-points) on 16 vCPUs (AMD EPYC), summing to 92 s.", "Together these used 4.3 vCPU-hours.", "These runs were for 3 cuts of its faces together."]}}